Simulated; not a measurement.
{"film": "amorphous Al₂O₃", "guest": "Sb", "method": "Plane-wave PAW DFT in our DFT code, at Γ, in fixed periodic cells with one added atom of the guest. Many starts were proposed by a learned potential, and r²SCAN found every structure here, with a cutoff of 330 eV, coarse grids and a held total spin. Energies are single points at those structures, with a free spin and the program's search for lower electronic states, in r²SCAN, r²SCAN+rVV10 and PBEsol at 570 eV, and in HSE06 and DD-PBE0 at 510 eV. (The cutoffs are smooth, and the program's warnings quote their upper ends, 10% higher.) Another method may prefer another site, spin or path than r²SCAN's. DD-PBE0 is PBE0 with 1/ε∞ of exact exchange, here 0.36. A full shell with a wide gap was tested for a magnetic state only in r²SCAN. There is no spin–orbit coupling, and no thermal or zero-point term. A cell's highest filled and lowest empty Kohn–Sham levels are given where they lie at the guest, shifted for its images, which can put them outside the gap.", "cells": "The film is modelled by 6 periodic cells, with no surface, which were chosen from 8 for a low energy and a wide gap. First the learned potential PET-MAD-S 1.6 quenched them from the melt at a median rate of about 60 K/ps, with springs to keep hot anions from pairing. r²SCAN, in an earlier build of our DFT code, then aged each by keeping whichever of over 100 local disturbances lowered it, and r²SCAN+rVV10 relaxed it to zero stress. This record uses 4 of them.", "check_against_measurements": "We found no measured energy of solution or charge level to check these against. Ten ions' bonds in silica, two silicate glasses and As₂Se₃ were a mean of 3.7% from those in X-ray absorption, and mostly too long, which missed our mark of 3%. The measured ions have compensating charges nearby, which these lack, and six are in a glass of another composition.", "known_errors": "Cells scatter by a median 0.14 eV, and in 10 trials another seed's first search moved the stablest energy by a mean of 0.15 eV (each about 6% of a typical one), and at worst by 0.65 eV. In cells four times as large, 9 energies at charge +1 moved by a mean of 0.02 eV (about 1%), 16 at +2 by 0.10 eV (2%), and 10 at higher charges by 0.25 eV (5%), and at worst by 0.53 eV. About a tenth of charged sites have a potential that is centred away from the guest, and can be further off. VASP's r²SCAN, at the same structures, differed from 21 energies of solution by a mean of 0.04 eV (1.5%). A search twice as hard found a site over 0.1 eV lower for 16 of 81 charges, and ended that much higher for 3. Real films have rarer and deeper sites, and other defects, than a few small cells do, and their density may differ.", "film_alone": {"atoms_in_a_cell": {"Al": 44, "O": 66}, "density_g_per_cm3": 3.18, "r²SCAN_permittivity_at_Γ_as_a_median_of_three_cells": {"static": 7.99, "optical": 2.79}, "gap_at_Γ_eV": {"r²SCAN": 4.46, "r²SCAN+rVV10": 4.38, "PBEsol": 3.7, "HSE06": 5.53, "DD-PBE0": 7.41}}, "definitions": "An energy of solution is that of moving one atom from its own crystal (rhombohedral Sb, relaxed in each semilocal method on a dense mesh), or from the vacuum, to the lowest site found in a cell. Any electrons go to or from the middle of that method's gap. A real contact sets another Fermi level, and each eV higher adds the charge × 1 eV, so a negative energy needn't mean that the metal dissolves. A charge is the whole cell's, and needn't be the guest's oxidation state. Its images are corrected by Kumagai and Oba's scheme. Charges from −1 to +4 were tried. A learned potential relaxed over 100 starts in a cell, in its voids and its bonds, and at each charge r²SCAN relaxed the lowest few and some others. In cell 1 r²SCAN also started from low sites found there for Pb, Au and Tl. In cell 2 r²SCAN also started from low sites found there for Sc, Nb and Ta. In cell 3 r²SCAN also started from low sites found there for Rh, Mo and W. In cell 4 r²SCAN also started from low sites found there for Y, Hf and W. The guest replaces no atom, so a slow reaction with the film could end lower. A charge has values only if r²SCAN leaves no loose electron, hole or spin in the film in at least half of the cells, though the film's own bonds may take up or give a pair of electrons. A level under 0 or over the gap lies in a band. Two of the film's atoms count as bonded up to 0.33 Å over their covalent radii's sum, unless both are Si, Ge, B or P and they share two or more N, O or C neighbours. A bond is listed as broken or made only if their distance also changes by over 0.5 Å, and a metal's contacts with metals, Si or Ge aren't listed.", "stablest_charge_at_mid-gap": {"r²SCAN": "+3", "r²SCAN+rVV10": "+3", "PBEsol": "+3", "HSE06": "+3", "DD-PBE0": "+3"}, "its_mean_energy_of_solution_eV": {"from_its_crystal": {"r²SCAN": 2.2, "r²SCAN+rVV10": 1.84, "PBEsol": 1.46}, "from_the_free_atom": {"r²SCAN": -0.34, "r²SCAN+rVV10": -0.95, "PBEsol": -1.64, "HSE06": -1.12, "DD-PBE0": -1.6}}, "references'_moments_μB": {"the_free_atom": 3.0}, "mean_charge_levels_over_the_valence_edge_eV": {"r²SCAN": {"+4/+3": -0.61, "+3/+1": 2.52, "+1/0": 2.82, "0/−1": 2.92}, "r²SCAN+rVV10": {"+4/+3": -0.61, "+3/+1": 2.52, "+1/0": 2.79, "0/−1": 2.91}, "PBEsol": {"+4/+3": -0.89, "+3/+1": 2.31, "+1/−1": 2.58}, "HSE06": {"+4/+3": 0.12, "+3/+1": 3.35, "+1/−1": 3.72}, "DD-PBE0": {"+4/+3": 1.19, "+3/+1": 4.42, "+1/−1": 4.83}}, "methods_agree_on": {"the_stablest_charge": true, "the_sign_from_its_crystal": true, "the_sign_from_the_free_atom": true}, "by_charge": {"−1": {"mean_from_its_crystal_eV": {"r²SCAN": 4.06, "r²SCAN+rVV10": 3.82, "PBEsol": 3.84}, "mean_from_the_free_atom_eV": {"r²SCAN": 1.52, "r²SCAN+rVV10": 1.03, "PBEsol": 0.74, "HSE06": 1.97, "DD-PBE0": 2.07}, "r²SCAN_lowest_sites": {"cell 1": {"from_its_crystal_eV": 4.56, "charge_correction_in_that_eV": 0.23, "film's_bonds_changed": {"broken": {"Al–O": 1}, "made": {"Al–O": 1}}, "neighbours_Å": "O 2.21, Al 2.75, Al 2.91", "guest's_Bader_charge_e": -0.63, "cell's_moment_μB": 0, "highest_filled_level": {"over_the_film's_valence_edge_eV": 2.82, "share_on_the_guest": 0.5}, "atoms_within_3.6_Å_of_the_guest_xyz": "O -1.76 1.23 -0.55; O 2.34 -1.31 -0.22; Al 2.24 -0.09 -1.60; Al 1.98 1.68 1.33; O 2.19 -0.01 1.93; Al -2.70 0.77 1.01; Al 0.92 -0.58 3.01; Al -1.24 3.00 -0.11; O 2.29 2.32 -0.31; O -0.19 -1.93 2.64; O -1.42 -2.98 0.00; O 1.56 1.00 -2.82; Al -2.51 0.91 -2.10; O -3.35 -0.77 0.16; Al -0.29 -3.17 1.38; Al 1.84 -2.78 -1.08; O -2.00 2.51 1.47; O -0.24 3.15 -1.69; O -0.39 0.40 3.55"}, "cell 2": {"from_its_crystal_eV": 4.14, "charge_correction_in_that_eV": 0.23, "film's_bonds_changed": {"broken": {"Al–O": 7}, "made": {"Al–O": 6}}, "neighbours_Å": "O 2.20, Al 2.50, Al 2.69", "guest's_Bader_charge_e": -0.62, "cell's_moment_μB": 0, "highest_filled_level": {"over_the_film's_valence_edge_eV": 2.95, "share_on_the_guest": 0.55}, "atoms_within_3.6_Å_of_the_guest_xyz": "O 1.77 -0.67 1.11; Al 1.84 1.36 -1.01; O -2.21 0.96 -1.11; Al -1.39 -0.30 2.28; O -0.85 -2.05 2.13; O -1.17 -2.79 -0.80; O -2.92 0.01 1.49; O -0.94 1.45 2.82; O 2.53 -1.84 -1.31; Al 2.64 -2.09 0.47; Al -3.08 1.49 0.42; Al -0.46 -3.37 0.71; O 2.34 0.59 -2.52; Al 3.16 0.41 1.51; O 1.25 -3.29 0.18; O 3.28 1.34 0.01; Al -2.39 0.08 -2.65"}, "cell 3": {"from_its_crystal_eV": 4.07, "charge_correction_in_that_eV": 0.22, "film's_bonds_changed": "none", "neighbours_Å": "O 2.27, Al 2.63, Al 2.68, Al 2.76", "guest's_Bader_charge_e": -0.7, "cell's_moment_μB": 0, "highest_filled_level": {"over_the_film's_valence_edge_eV": 2.95, "share_on_the_guest": 0.5}, "atoms_within_3.6_Å_of_the_guest_xyz": "O 1.82 1.09 -0.82; Al -1.14 -1.52 -1.82; O -2.18 -1.50 -0.33; Al -1.18 1.19 2.09; Al 1.09 -2.54 -0.02; Al 2.45 -0.13 -1.90; O -1.44 2.62 0.90; O 0.38 -2.58 -1.75; O -1.54 -0.44 2.78; O 2.10 -1.93 1.49; O -1.34 2.12 -2.06; Al -2.38 2.20 -0.61; O 2.73 -1.60 -0.99; O -0.41 -3.19 0.82; O 0.27 1.19 3.11; O 1.28 2.85 1.26; Al -0.17 0.96 -3.25; O -1.45 -0.34 -3.06; Al 2.31 2.55 -0.07; O 1.33 -0.12 -3.27"}, "cell 4": {"from_its_crystal_eV": 3.46, "charge_correction_in_that_eV": 0.29, "film's_bonds_changed": {"broken": {"Al–O": 1}, "made": {"Al–O": 1}}, "neighbours_Å": "O 2.12, Al 2.60, Al 2.62", "guest's_Bader_charge_e": -0.66, "cell's_moment_μB": 0, "highest_filled_level": {"over_the_film's_valence_edge_eV": 2.4, "share_on_the_guest": 0.51}, "atoms_within_3.6_Å_of_the_guest_xyz": "O -0.14 -0.02 -2.12; Al -2.55 -0.11 -0.50; Al 0.64 2.52 0.32; O 0.27 -2.69 -1.25; O 1.10 1.91 2.02; O -1.49 0.96 2.68; Al -0.35 1.64 -2.78; O -1.67 -2.21 1.78; Al 0.02 -1.67 -2.88; O 0.54 2.87 -1.71; Al 1.50 -3.13 -0.07; Al -1.81 -0.81 2.87; O 2.89 -1.99 -0.12; O 3.24 0.42 -1.41; O -3.31 1.34 0.17; O -1.91 2.27 -2.04"}}}, "0": {"mean_from_its_crystal_eV": {"r²SCAN": 3.37, "r²SCAN+rVV10": 3.11, "PBEsol": 3.16}, "mean_from_the_free_atom_eV": {"r²SCAN": 0.83, "r²SCAN+rVV10": 0.32, "PBEsol": 0.06, "HSE06": 1.04, "DD-PBE0": 1.0}, "r²SCAN_lowest_sites": {"cell 1": {"from_its_crystal_eV": 3.63, "film's_bonds_changed": "none", "neighbours_Å": "O 2.17, O 2.59", "guest's_Bader_charge_e": 0.06, "cell's_moment_μB": 1.0, "guest's_Hirshfeld_moment_μB": 0.62, "highest_filled_level": {"over_the_film's_valence_edge_eV": 2.54, "share_on_the_guest": 0.56}, "lowest_empty_level": {"over_the_film's_valence_edge_eV": 3.59, "share_on_the_guest": 0.55}, "atoms_within_3.6_Å_of_the_guest_xyz": "O -1.64 1.37 -0.36; O 2.36 -1.06 -0.09; Al -2.55 0.93 1.24; Al 2.57 0.01 -1.55; O -1.18 -2.84 0.18; O 2.27 0.29 2.07; Al -2.35 1.06 -1.94; O -0.02 -1.77 2.77; O -3.20 -0.65 0.44; O 1.70 1.08 -2.62; Al 1.07 -0.40 3.15; Al -1.09 3.18 0.07; O 2.39 2.43 -0.02; Al 2.02 -2.61 -0.90; O -1.04 1.23 -3.09; Al -0.09 -3.12 1.60; Al 2.29 2.06 1.72; O -0.08 3.23 -1.49"}, "cell 2": {"from_its_crystal_eV": 3.55, "film's_bonds_changed": {"broken": {"Al–O": 1}}, "neighbours_Å": "O 2.07, Al 2.52, O 2.52, Al 2.69", "guest's_Bader_charge_e": -0.01, "cell's_moment_μB": 1.0, "guest's_Hirshfeld_moment_μB": 0.61, "highest_filled_level": {"over_the_film's_valence_edge_eV": 1.9, "share_on_the_guest": 0.54}, "lowest_empty_level": {"over_the_film's_valence_edge_eV": 3.38, "share_on_the_guest": 0.54}, "atoms_within_3.6_Å_of_the_guest_xyz": "O 1.77 -0.61 0.89; Al 1.64 1.41 -1.28; O -1.96 1.04 -1.19; Al -1.52 -0.10 2.22; O -1.01 -1.87 1.94; O -1.26 -2.50 -1.06; O 0.54 2.73 -1.24; Al -0.57 -3.14 0.45; O -2.97 0.25 1.31; O 1.17 -3.04 -0.16; Al 2.68 -1.97 0.15; O -1.09 1.70 2.68; Al 3.06 0.59 1.24; O 2.01 1.72 2.30; Al -3.06 1.70 0.19; Al -1.22 2.80 -1.75; O 3.13 1.58 -0.35; O 2.60 -1.69 -1.68"}, "cell 3": {"from_its_crystal_eV": 3.28, "film's_bonds_changed": "none", "neighbours_Å": "O 2.21, O 2.64, Al 2.70, Al 2.76, Al 2.87", "guest's_Bader_charge_e": -0.04, "cell's_moment_μB": 1.0, "guest's_Hirshfeld_moment_μB": 0.59, "highest_filled_level": {"over_the_film's_valence_edge_eV": 1.77, "share_on_the_guest": 0.52}, "lowest_empty_level": {"over_the_film's_valence_edge_eV": 3.16, "share_on_the_guest": 0.53}, "atoms_within_3.6_Å_of_the_guest_xyz": "O 1.75 1.05 -0.85; O -2.16 -1.46 -0.38; Al -1.25 1.19 2.08; Al -1.19 -1.63 -1.89; Al 1.10 -2.65 -0.13; O 2.00 -1.86 1.39; O -1.47 2.57 0.85; Al 2.42 -0.15 -1.95; O -1.29 2.05 -2.00; O -1.57 -0.47 2.71; O 0.35 -2.61 -1.82; O 0.23 1.15 3.06; O -0.42 -3.16 0.75; O 2.66 -1.63 -1.04; O 1.23 2.81 1.21; Al -2.44 2.23 -0.65; O -1.43 -0.34 -3.03; Al 2.27 2.54 -0.12; Al -0.18 0.94 -3.35; O 1.31 -0.14 -3.32"}, "cell 4": {"from_its_crystal_eV": 3.03, "film's_bonds_changed": {"broken": {"Al–O": 3}, "made": {"Al–O": 4}}, "neighbours_Å": "O 2.07, Al 2.65", "guest's_Bader_charge_e": 0.04, "cell's_moment_μB": 1.0, "guest's_Hirshfeld_moment_μB": 0.7, "highest_filled_level": {"over_the_film's_valence_edge_eV": 2.13, "share_on_the_guest": 0.65}, "lowest_empty_level": {"over_the_film's_valence_edge_eV": 3.78, "share_on_the_guest": 0.62}, "atoms_within_3.6_Å_of_the_guest_xyz": "O -0.03 -0.16 -2.07; Al -2.61 -0.26 -0.37; O 1.21 1.65 2.28; O 0.42 -2.84 -1.09; O -1.39 0.75 2.73; Al -0.23 1.43 -2.90; O -1.73 2.04 -1.97; Al 0.10 -1.85 -2.77; O -1.52 -2.39 1.79; Al -1.70 -1.02 2.90; O -2.84 -0.30 -2.15; O 3.30 0.27 -1.35"}}}, "+1": {"mean_from_its_crystal_eV": {"r²SCAN": 2.79, "r²SCAN+rVV10": 2.51, "PBEsol": 2.39}, "mean_from_the_free_atom_eV": {"r²SCAN": 0.25, "r²SCAN+rVV10": -0.28, "PBEsol": -0.71, "HSE06": 0.06, "DD-PBE0": -0.17}, "r²SCAN_lowest_sites": {"cell 1": {"from_its_crystal_eV": 3.03, "charge_correction_in_that_eV": 0.16, "film's_bonds_changed": {"broken": {"Al–O": 1}, "made": {"Al–O": 1}}, "neighbours_Å": "O 2.20, O 2.38, O 2.46, O 2.61", "guest's_Bader_charge_e": 0.69, "cell's_moment_μB": 0, "highest_filled_level": {"over_the_film's_valence_edge_eV": 2.08, "share_on_the_guest": 0.55}, "atoms_within_3.6_Å_of_the_guest_xyz": "O -1.56 1.54 0.12; O 0.80 2.19 -0.47; O 2.32 0.11 -0.83; O -1.94 -1.64 0.62; O 0.95 -2.29 -1.06; Al -0.84 2.48 -1.14; Al 1.93 -1.16 -1.95; Al -2.64 -1.20 -0.97; Al -2.27 1.58 1.67; Al 3.08 -0.47 0.91; O -1.02 1.64 -2.70; O 2.11 -0.64 2.51; Al -2.32 -0.87 2.30; Al 0.82 -1.84 2.72; O -1.49 0.66 2.97; O 0.98 -0.46 -3.23; O 0.81 -3.03 1.41; O -1.70 -2.02 -2.22; Al 2.70 1.92 -1.10; Al -0.97 -3.16 1.19"}, "cell 2": {"from_its_crystal_eV": 2.85, "charge_correction_in_that_eV": 0.15, "film's_bonds_changed": {"broken": {"Al–O": 6}, "made": {"Al–O": 5}}, "neighbours_Å": "O 2.06, O 2.29, O 2.49, Al 2.69, Al 2.75", "guest's_Bader_charge_e": 0.64, "cell's_moment_μB": 0, "highest_filled_level": {"over_the_film's_valence_edge_eV": 1.26, "share_on_the_guest": 0.48}, "lowest_empty_level": {"over_the_film's_valence_edge_eV": 3.95, "share_on_the_guest": 0.43}, "atoms_within_3.6_Å_of_the_guest_xyz": "O -1.71 0.92 -0.70; O -0.66 -2.16 -0.39; O 2.33 0.06 0.90; Al 2.30 1.31 -0.47; Al -0.91 -0.06 2.59; O 1.08 2.51 -0.42; Al -1.89 0.36 -2.39; O -0.31 -1.79 2.48; O -2.46 0.34 1.86; Al -2.58 1.79 0.70; Al 0.02 -3.10 1.07; Al -0.71 -2.21 -2.32; O -0.65 -0.65 -3.31; O -2.43 -1.55 -1.85; O 1.71 -2.94 0.54; O -0.34 1.68 3.00; Al 3.03 -1.63 0.77; O 2.96 -1.63 -1.01"}, "cell 3": {"from_its_crystal_eV": 2.44, "charge_correction_in_that_eV": 0.18, "film's_bonds_changed": {"broken": {"Al–O": 4}, "made": {"Al–O": 3}}, "neighbours_Å": "O 2.06, O 2.07, Al 2.75, Al 2.83", "guest's_Bader_charge_e": 0.65, "cell's_moment_μB": 0, "highest_filled_level": {"over_the_film's_valence_edge_eV": 1.37, "share_on_the_guest": 0.43}, "atoms_within_3.6_Å_of_the_guest_xyz": "O -0.27 -0.06 -2.04; O -1.79 -1.03 -0.05; O 2.16 1.39 -0.80; Al 1.31 -2.41 0.19; Al -0.89 1.63 2.13; O -1.15 -0.07 2.70; Al -0.17 -1.76 -2.53; O -0.17 -2.98 0.89; O 2.40 -1.50 1.42; O 1.15 -2.49 -1.67; Al -1.88 -2.37 1.13; O -1.01 2.98 0.89; O -0.89 2.49 -1.97; Al 0.29 1.38 -3.03; Al -2.01 2.65 -0.58; O -3.13 1.45 0.00; Al -3.50 -0.24 0.21; Al 2.99 0.41 -1.91"}, "cell 4": {"from_its_crystal_eV": 2.83, "charge_correction_in_that_eV": 0.05, "film's_bonds_changed": {"broken": {"Al–O": 3}, "made": {"Al–O": 4}}, "neighbours_Å": "O 2.04, O 2.24, Al 2.70", "guest's_Bader_charge_e": 0.67, "cell's_moment_μB": 0, "highest_filled_level": {"over_the_film's_valence_edge_eV": 0.94, "share_on_the_guest": 0.47}, "lowest_empty_level": {"over_the_film's_valence_edge_eV": 3.36, "share_on_the_guest": 0.54}, "atoms_within_3.6_Å_of_the_guest_xyz": "O 0.05 0.43 -1.99; O 0.40 -2.06 -0.80; Al -2.68 0.24 -0.22; O -1.39 -1.78 1.75; Al 0.14 -1.19 -2.87; O -1.31 1.35 2.72; Al -1.61 -0.41 2.89; Al 1.83 -2.83 0.06; O 1.27 2.22 2.22; O 3.07 -1.55 -0.01; O -2.80 0.30 -2.03; Al -0.16 2.05 -2.82; O -1.50 -1.98 -2.45; Al -1.03 -3.13 -1.21; O -3.20 -1.46 -0.28"}}}, "+2": {"mean_from_its_crystal_eV": {"r²SCAN": 2.72, "r²SCAN+rVV10": 2.4, "PBEsol": 2.2}, "mean_from_the_free_atom_eV": {"r²SCAN": 0.18, "r²SCAN+rVV10": -0.39, "PBEsol": -0.9, "HSE06": -0.27, "DD-PBE0": -0.62}, "r²SCAN_lowest_sites": {"cell 1": {"from_its_crystal_eV": 2.39, "charge_correction_in_that_eV": 0.55, "film's_bonds_changed": {"broken": {"Al–O": 8}, "made": {"Al–O": 6}}, "neighbours_Å": "O 2.03, O 2.13, O 2.46, Al 2.96", "guest's_Bader_charge_e": 1.32, "cell's_moment_μB": 1.0, "guest's_Hirshfeld_moment_μB": 0.53, "highest_filled_level": {"over_the_film's_valence_edge_eV": 2.17, "share_on_the_guest": 0.47}, "lowest_empty_level": {"over_the_film's_valence_edge_eV": 3.64, "share_on_the_guest": 0.48}, "atoms_within_3.6_Å_of_the_guest_xyz": "O -0.81 -0.43 -1.81; O -1.49 1.47 -0.38; O 0.77 1.66 -1.64; O -1.81 0.08 2.00; Al -0.95 1.48 -2.14; O 2.23 -0.55 -1.80; O 2.22 -1.41 1.32; Al -2.24 -1.58 1.13; Al -2.74 1.14 0.83; O 1.77 2.43 1.01; O -0.73 -2.66 1.64; Al -2.22 -1.54 -1.83; O -3.25 -0.54 0.05; O -2.01 -2.59 -0.40; Al 1.08 -2.74 1.59; Al 1.36 3.00 -0.62; Al 3.21 -1.20 -0.32"}, "cell 2": {"charge_correction_in_that_eV": 0.66, "film's_bonds_changed": {"broken": {"Al–O": 11}, "made": {"Al–O": 9}}, "neighbours_Å": "O 2.01, O 2.11, O 2.62, O 2.65", "guest's_Bader_charge_e": 1.39, "cell's_moment_μB": 1.0, "guest's_Hirshfeld_moment_μB": 0.57, "highest_filled_level": {"over_the_film's_valence_edge_eV": 1.48, "share_on_the_guest": 0.51}, "lowest_empty_level": {"over_the_film's_valence_edge_eV": 2.96, "share_on_the_guest": 0.51}, "atoms_within_3.6_Å_of_the_guest_xyz": "O -0.02 -1.09 1.70; O 1.16 -1.37 -1.11; O 0.18 2.58 -0.46; O 0.29 0.68 -2.54; O -2.30 0.77 -1.21; O -2.62 -0.55 1.51; Al 1.53 -0.55 -2.66; O -0.89 -3.02 0.12; Al 0.60 -3.01 -0.80; Al 1.86 2.61 0.07; Al -1.51 0.55 -2.83; Al -1.45 -0.94 2.85; O 1.62 2.31 1.86; Al -3.37 -0.29 -0.21; Al 1.32 -1.69 2.64; O 3.14 1.30 -0.18; Al 0.78 1.28 3.07; Al 0.36 2.57 -2.24; O -0.92 0.75 3.34"}, "cell 3": {"from_its_crystal_eV": 2.94, "charge_correction_in_that_eV": 0.78, "film's_bonds_changed": {"broken": {"Al–O": 4}, "made": {"Al–O": 3}}, "neighbours_Å": "O 2.01, O 2.03, O 2.65, Al 3.01, Al 3.04", "guest's_Bader_charge_e": 1.33, "cell's_moment_μB": 1.0, "guest's_Hirshfeld_moment_μB": 0.55, "highest_filled_level": {"over_the_film's_valence_edge_eV": 0.64, "share_on_the_guest": 0.48}, "lowest_empty_level": {"over_the_film's_valence_edge_eV": 2.1, "share_on_the_guest": 0.5}, "atoms_within_3.6_Å_of_the_guest_xyz": "O -0.19 -0.14 -1.99; O -1.71 -1.09 -0.01; O 2.20 1.28 -0.72; O -1.12 -0.05 2.70; Al -0.90 1.68 2.33; O -0.85 2.76 0.89; Al 1.44 -2.67 0.28; Al -0.11 -1.85 -2.46; O -0.11 -3.02 0.93; O 1.21 -2.50 -1.53; O 2.41 -1.57 1.39; O -0.83 2.40 -1.94; Al -1.83 -2.42 1.19; Al -1.95 2.58 -0.54; Al 0.34 1.33 -3.01; O -3.05 1.37 0.01; Al -3.46 -0.31 0.25; Al 3.04 0.34 -1.87"}, "cell 4": {"from_its_crystal_eV": 2.61, "charge_correction_in_that_eV": 0.6, "film's_bonds_changed": {"broken": {"Al–O": 16}, "made": {"Al–O": 20}}, "neighbours_Å": "O 2.12, O 2.27, O 2.50, O 2.56", "guest's_Bader_charge_e": 1.41, "cell's_moment_μB": 1.0, "guest's_Hirshfeld_moment_μB": 0.56, "highest_filled_level": {"over_the_film's_valence_edge_eV": 1.67, "share_on_the_guest": 0.49}, "lowest_empty_level": {"over_the_film's_valence_edge_eV": 3.15, "share_on_the_guest": 0.5}, "atoms_within_3.6_Å_of_the_guest_xyz": "O -1.90 -0.94 -0.13; O -1.16 1.02 -1.67; O 0.46 -2.11 1.25; O 2.50 -0.08 -0.53; O -0.11 0.61 2.71; Al -2.64 0.33 -1.14; O 0.80 2.77 0.80; Al 2.07 -1.24 -1.77; Al -0.06 2.27 2.21; O 1.09 -2.69 -1.39; O 2.38 -0.39 2.53; O 0.99 -1.14 -3.20"}}}, "+3": {"mean_from_its_crystal_eV": {"r²SCAN": 2.2, "r²SCAN+rVV10": 1.84, "PBEsol": 1.46}, "mean_from_the_free_atom_eV": {"r²SCAN": -0.34, "r²SCAN+rVV10": -0.95, "PBEsol": -1.64, "HSE06": -1.12, "DD-PBE0": -1.6}, "r²SCAN_lowest_sites": {"cell 1": {"from_its_crystal_eV": 1.86, "charge_correction_in_that_eV": 1.43, "film's_bonds_changed": {"broken": {"Al–O": 8}, "made": {"Al–O": 7}}, "neighbours_Å": "O 1.98, O 2.04, O 2.10", "guest's_Bader_charge_e": 1.96, "cell's_moment_μB": 0, "lowest_empty_level": {"over_the_film's_valence_edge_eV": 3.34, "share_on_the_guest": 0.45}, "atoms_within_3.6_Å_of_the_guest_xyz": "O -0.94 -0.64 -1.61; O 0.64 1.41 -1.33; O -1.62 1.30 -0.26; Al -1.11 1.32 -2.04; O 2.07 -0.76 -1.63; O -1.89 -0.17 2.06; O 1.63 2.15 1.14; O 2.09 -1.61 1.44; Al -2.86 0.93 0.96; Al 1.35 2.96 -0.43; Al -2.43 -1.81 1.27; O -0.82 -2.78 1.72; Al -2.36 -1.75 -1.70; Al 3.10 -1.45 -0.17; Al 2.52 0.95 -2.18; O -3.38 -0.75 0.16; O -2.11 -2.77 -0.27; Al 0.98 -2.95 1.71; O 3.53 0.39 0.04"}, "cell 2": {"from_its_crystal_eV": 2.4, "charge_correction_in_that_eV": 1.44, "film's_bonds_changed": {"broken": {"Al–O": 10}, "made": {"Al–O": 8}}, "neighbours_Å": "O 2.01, O 2.08, O 2.08, O 2.33, O 2.56", "guest's_Bader_charge_e": 1.99, "cell's_moment_μB": 0, "highest_filled_level": {"over_the_film's_valence_edge_eV": -0.95, "share_on_the_guest": 0.29}}, "cell 3": {"from_its_crystal_eV": 2.09, "charge_correction_in_that_eV": 1.23, "film's_bonds_changed": {"broken": {"Al–O": 14}, "made": {"Al–O": 18}}, "neighbours_Å": "O 1.99, O 2.07, O 2.13, O 2.21", "guest's_Bader_charge_e": 1.99, "cell's_moment_μB": 0, "highest_filled_level": {"over_the_film's_valence_edge_eV": -0.55, "share_on_the_guest": 0.3}, "atoms_within_3.6_Å_of_the_guest_xyz": "O 0.13 1.74 -0.95; O 1.35 -0.70 -1.41; O -1.25 -0.79 -1.53; O 1.73 -0.13 1.38; O -1.01 1.57 1.99; O 0.61 -2.60 0.64; Al -2.64 -0.96 -0.47; Al 0.06 -0.96 -2.81; O -0.42 -1.31 2.69; Al 1.46 -1.79 2.12; O -3.15 0.54 0.17; Al 1.15 -2.86 -1.02; Al 1.68 2.64 -0.99; Al -0.68 0.32 3.31; O 3.07 1.29 -0.75; Al 3.30 0.41 0.83; Al 0.18 2.94 1.77; O -0.11 0.82 -3.35; O 1.66 2.94 0.78; O -2.57 -2.31 0.63; Al -2.74 1.75 1.34; Al 2.67 0.18 -2.34"}, "cell 4": {"from_its_crystal_eV": 2.44, "charge_correction_in_that_eV": 1.49, "film's_bonds_changed": {"broken": {"Al–O": 16}, "made": {"Al–O": 18}}, "neighbours_Å": "O 2.09, O 2.13, O 2.17, O 2.45", "guest's_Bader_charge_e": 2.05, "cell's_moment_μB": 0, "highest_filled_level": {"over_the_film's_valence_edge_eV": -1.02, "share_on_the_guest": 0.23}, "lowest_empty_level": {"over_the_film's_valence_edge_eV": 3.13, "share_on_the_guest": 0.45}, "atoms_within_3.6_Å_of_the_guest_xyz": "O 0.33 -1.88 0.85; O -1.94 -0.79 -0.42; O -0.23 0.66 2.05; O 2.25 -0.04 -0.97; O -1.21 1.10 -2.16; O 0.69 2.78 0.39; O 2.22 -0.29 2.06; Al -0.22 2.46 1.83; Al -2.62 0.43 -1.55; O 0.85 -2.50 -1.78; Al 1.95 -1.17 -2.27; Al 2.07 -2.01 1.73; Al 0.80 -0.18 3.32; Al -0.56 -2.64 2.25"}}}, "+4": {"mean_from_its_crystal_eV": {"r²SCAN": 5.04, "r²SCAN+rVV10": 4.64, "PBEsol": 4.2}, "mean_from_the_free_atom_eV": {"r²SCAN": 2.5, "r²SCAN+rVV10": 1.85, "PBEsol": 1.1, "HSE06": 1.53, "DD-PBE0": 0.91}, "r²SCAN_lowest_sites": {"cell 1": {"from_its_crystal_eV": 5.06, "charge_correction_in_that_eV": 2.43, "film's_bonds_changed": {"broken": {"Al–O": 8}, "made": {"Al–O": 6}}, "neighbours_Å": "O 1.97, O 2.03, O 2.09", "guest's_Bader_charge_e": 1.96, "cell's_moment_μB": 1.0, "atoms_within_3.6_Å_of_the_guest_xyz": "O -0.96 -0.63 -1.60; O 0.62 1.42 -1.31; O -1.63 1.29 -0.23; Al -1.14 1.32 -2.02; O 2.03 -0.74 -1.60; O -1.98 -0.23 2.11; O 1.63 2.19 1.17; O 2.07 -1.56 1.45; Al -2.87 0.92 0.97; Al 1.32 2.97 -0.41; Al -2.45 -1.84 1.25; O -0.82 -2.74 1.70; Al 3.08 -1.41 -0.16; Al -2.39 -1.74 -1.68; Al 2.51 0.98 -2.15; O -3.40 -0.75 0.15; Al 0.99 -2.92 1.69; O -2.14 -2.80 -0.27; O 3.51 0.44 0.02"}, "cell 2": {"from_its_crystal_eV": 5.28, "charge_correction_in_that_eV": 2.77, "film's_bonds_changed": {"broken": {"Al–O": 10}, "made": {"Al–O": 8}}, "neighbours_Å": "O 1.95, O 2.03, O 2.04, O 2.12, O 2.27", "guest's_Bader_charge_e": 2.42, "cell's_moment_μB": 1.0, "guest's_Hirshfeld_moment_μB": 0.35, "highest_filled_level": {"over_the_film's_valence_edge_eV": -1.46, "share_on_the_guest": 0.31}, "lowest_empty_level": {"over_the_film's_valence_edge_eV": -0.39, "share_on_the_guest": 0.34}}, "cell 3": {"from_its_crystal_eV": 4.33, "charge_correction_in_that_eV": 2.42, "film's_bonds_changed": {"broken": {"Al–O": 17}, "made": {"Al–O": 18}}, "neighbours_Å": "O 2.01, O 2.02, O 2.02, O 2.06, O 2.09", "guest's_Bader_charge_e": 2.47, "cell's_moment_μB": 1.0, "guest's_Hirshfeld_moment_μB": 0.37, "highest_filled_level": {"over_the_film's_valence_edge_eV": -0.75, "share_on_the_guest": 0.33}, "lowest_empty_level": {"over_the_film's_valence_edge_eV": 0.39, "share_on_the_guest": 0.35}}, "cell 4": {"from_its_crystal_eV": 5.49, "charge_correction_in_that_eV": 2.82, "film's_bonds_changed": {"broken": {"Al–O": 17}, "made": {"Al–O": 17}}, "neighbours_Å": "O 2.00, O 2.08, O 2.08, O 2.23, O 2.60", "guest's_Bader_charge_e": 2.41, "cell's_moment_μB": 1.0, "guest's_Hirshfeld_moment_μB": 0.29, "highest_filled_level": {"over_the_film's_valence_edge_eV": -1.63, "share_on_the_guest": 0.27}, "lowest_empty_level": {"over_the_film's_valence_edge_eV": -0.86, "share_on_the_guest": 0.29}, "atoms_within_3.6_Å_of_the_guest_xyz": "O 0.32 -1.79 0.84; O -1.88 -0.78 -0.42; O -0.26 0.62 1.97; O 2.01 -0.06 -0.96; O -1.12 1.00 -2.12; O 0.70 2.61 0.36; O 2.20 -0.32 2.02; Al -0.26 2.43 1.81; Al -2.61 0.39 -1.57; Al 1.87 -1.25 -2.32; O 0.79 -2.58 -1.81; Al 2.04 -2.05 1.69; Al 0.79 -0.24 3.27; Al -0.58 -2.68 2.19"}}}}, "doubts": ["Some of these results are doubtful; see the notes after them."], "notes_on_the_results": {"doubts": ["At charge +2, the cells' sites rank quite differently in PBEsol than in r²SCAN, so the mean there is probably too high, and its levels unsure.", "At charge +3, the cells' sites rank quite differently in PBEsol than in r²SCAN, so the mean there is probably too high, and its levels unsure.", "At charge +4 in cell 1, in r²SCAN, r²SCAN+rVV10, PBEsol and HSE06, a hole lies in the film, or in a new bond between its anions.", "At charge +4 in cell 1, in DD-PBE0, much of the spin lies in the film, away from the guest.", "At charge +4, the cells' sites rank quite differently in PBEsol than in r²SCAN, so the mean there is probably too high, and its levels unsure."]}, "run_times": ["the guest's starting places, by geometry alone, 4 runs: 7 s each on 4 vCPUs (AMD EPYC).", "relaxations with a learned potential, and not DFT, 48 runs (111 atoms): 7 to 25 s each on one shared H100.", "relaxations at each charge, in r²SCAN at the searches' cutoff, in our DFT code, 4 runs (111 atoms): 1,682 to 3,334 s each on 8 vCPUs (AMD EPYC, Intel Xeon).", "relaxations at each charge, in r²SCAN at the searches' cutoff, in our DFT code, 27 runs (111 atoms): 111 to 2,681 s each on 4 vCPUs (AMD EPYC 9755, Intel Xeon).", "relaxations of the film with the guest taken out, in r²SCAN at the searches' cutoff, in our DFT code, 15 runs (110 atoms): 122 to 485 s each on 4 vCPUs (AMD EPYC 9755).", "single points in r²SCAN, with the search for lower states, in our DFT code, 15 runs (110 atoms): 38 to 203 s each on 8 vCPUs (AMD EPYC 9755).", "single points in r²SCAN, then r²SCAN+rVV10, then PBEsol, with the search for lower states, in our DFT code, 28 runs (110 to 111 atoms): 32 to 415 s each on 8 vCPUs (AMD EPYC, AMD EPYC 9755, Intel Xeon, Intel Xeon 6975P-C).", "single points in HSE06, then DD-PBE0, with the search for lower states, in our DFT code, 4 runs (110 atoms): 12 to 19 s each on one H200.", "single points in HSE06, then DD-PBE0, with the search for lower states, in our DFT code, 7 runs (111 atoms): 316 to 895 s each on 16 vCPUs (AMD EPYC, Intel Xeon).", "single points in HSE06, then DD-PBE0, with the search for lower states, in our DFT code, 17 runs (111 atoms): 13 to 53 s each on one H100.", "the free atom in r²SCAN, in our DFT code (1 atoms): 38 s on 8 vCPUs (AMD EPYC).", "the free atom in r²SCAN+rVV10, in our DFT code (1 atoms): 64 s on 8 vCPUs (AMD EPYC).", "the free atom in PBEsol, in our DFT code (1 atoms): 25 s on 8 vCPUs (AMD EPYC).", "the free atom in HSE06, in our DFT code (1 atoms): 30 s on 8 vCPUs (AMD EPYC).", "the free atom in DD-PBE0, in our DFT code (1 atoms): 83 s on 8 vCPUs (Intel Xeon).", "the guest's own crystal, relaxed in r²SCAN, in our DFT code (2 atoms): 23 s on 8 vCPUs (AMD EPYC).", "the guest's own crystal, relaxed in r²SCAN+rVV10, in our DFT code (2 atoms): 21 s on 8 vCPUs (AMD EPYC).", "the guest's own crystal, relaxed in PBEsol, in our DFT code (2 atoms): 15 s on 8 vCPUs (AMD EPYC)."]}